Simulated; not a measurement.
{"fragment": "CH3", "formula": "CH3", "covered_by": "(Cp)*, 2 in the cell, or 1.3 a nm²", "abbreviations": {"Cp": "cyclopentadienyl, C5H5"}, "face": "Ru(0001)", "about": "Part of a network of reactions for the thermal atomic layer deposition of Ru on itself. The slab was cut from the crystal at rev-vdW-DF2's lattice (a = 2.711, c = 4.276 Å), and is 6.4 Å thick, with its lowest 50% of atoms held. In rev-vdW-DF2's tests of this slab with Cl, CO and an adatom, a finer k-mesh than the energies' moved an energy of adsorption by up to 0.01 eV (0.5%), a wider cell (where the site was the same) by 0.01 eV (0.6%), and more held layers by 0.07 eV (3.3%), where the percentages are of those energies' mean size.", "method": "Plane-wave PAW DFT in our DFT code. rev-vdW-DF2 made the structures and vibrations, from starts that learned potentials proposed, and r²SCAN+rVV10, optB88-vdW and RPBE are single points on those structures. optB88-vdW is close kin to rev-vdW-DF2, so their agreement shows little. RPBE has no dispersion, so it binds large fragments too weakly, to the slab and to each other. A star marks what is adsorbed. Energies are electronic, with no zero-point energy unless they say so. PET-MAD ran with D3 dispersion. The slab is Ru100, with its lowest 50 atoms held, in a cell of 1.59 nm² by 22.5 Å, with a dipole correction. Its k-mesh is 2×2 shifted for structures and 3×3 shifted for energies, which are extrapolated from a Gaussian smearing of 0.2 eV. Each energy had a search for lower electronic states. rev-vdW-DF2's also tested for a magnet, and the other methods have spin only where it found one. In a bond or a structure the slab's atoms are marked (s) and the layer's (l), and z is from the slab's highest atom under the layer alone. Atoms count as bonded within 1.22 times the sum of their covalent radii plus 0.1 Å, and hollows of different stacking aren't told apart. Wavenumbers are with the slab held still, so by the reduced mass the stretch of a bond to one of its atoms is too low, by up to about half where that atom is much the lighter. The layer is held still too, so the stretch of a heavy atom's bond to one of its light atoms can be several times too low. The layer's copies are spectators, and whatever the equation names is added to them. Every structure has that same count, which stay whole on the slab but are arranged anew, and its energy is taken against the layer alone, as its own search arranged it, which needn't be the lowest way. What is added can squeeze the spectators into the rest of a small cell, which can cost more than on a wide face at this coverage. Only a metal atom that is added, bare or in a complex, may bond to spectators, and not if one of its ligands is their like. Any other bond to one counts as another species, and so as another step. Whether such a layer would form, or last at a process's temperature, isn't tested here.", "the_layer_alone_in_rev-vdW-DF2": {"copies_by_their_bonds": {"C to 1 Ru (×5)": 2}}, "known_errors": ["Against 9 binding energies of H, O and small molecules on Ru, Rh and Ir, derived from measurements, the mean absolute error was 0.33 eV (29% of the mean size) in rev-vdW-DF2, 0.49 (43%) in r²SCAN+rVV10, 0.33 (29%) in optB88-vdW and 0.29 (25%) in RPBE. In rev-vdW-DF2, all of them were too strong. RPBE's error is mostly that of NH₃ and two alkanes, which it binds too weakly or not at all. In rev-vdW-DF2, 7 differences between them of over 0.2 eV (0.61 on average) were 25% off, and 100% had the right sign. So rev-vdW-DF2 missed our pass mark (0.2 eV and 25%, with differences under 50% off and 85% right in sign). Trends between faces are barely tested. No measured case had a halogen, a precursor or a large ligand, or was on Mo or a compound.", "That check is of clean faces. Among spectators only two values were checked, water's binding among O on Ru and CO's barrier to burning among O on Rh (with 0.44 of a layer, against the measured 0.5), and the mean absolute error was 0.18 eV (20% of the mean size) in rev-vdW-DF2, 0.33 (37%) in r²SCAN+rVV10, 0.18 (21%) in optB88-vdW and 0.27 (30%) in RPBE. These are too few for a pass.", "A lower arrangement may exist. A fragment that is no step's reactant has seldom had such a start.", "Of 161 random states and tops on covered faces, a search twice as long from another seed found one lower by over 0.1 eV for 29 (18%), by 1.12 eV at most, and only a higher one for 25. It found one for 1 of the 2 that had none.", "In 14 random cases with no spin in the narrower cells, VASP's r²SCAN+rVV10 gave the saddles' heights over their two ends within 0.008 eV of this program's on average (1.0% of their mean size), and 0.04 eV at worst."], "search": "The learned potential PET-MAD relaxed 73 starts, and then 32 changes to the lowest. Some were set aside, as a spectator broke up (4 starts); it bonded to a spectator (3 starts). Another learned potential relaxed the lowest again. DFT relaxed 4 of the proposed structures.", "reaction": "CH3(g) → CH3*", "its_energy_eV": {"covered": {"rev-vdW-DF2": -2.39, "r²SCAN+rVV10": -2.36, "optB88-vdW": -2.25, "RPBE": -1.66, "range": "0.73 eV, 34% of their mean size (0.14 eV without RPBE)", "signs": "agree"}, "clean": {"rev-vdW-DF2": -2.48, "r²SCAN+rVV10": -2.46, "optB88-vdW": -2.33, "RPBE": -1.78}}, "rise_from_the_clean_face_eV": {"rev-vdW-DF2": 0.1, "r²SCAN+rVV10": 0.11, "optB88-vdW": 0.09, "RPBE": 0.12, "range": "0.03 eV, 29% of their mean size (0.02 eV without RPBE)", "signs": "agree"}, "in_rev-vdW-DF2": {"bonded": "C to 3 Ru", "bonded_on_the_clean_face": "C to 3 Ru", "bonds_to_the_slab_Å": {"C1–Ru(s)": [2.27, 2.31, 2.31]}, "own_bonds_Å": {"C1–H2": 1.12, "C1–H3": 1.12, "C1–H4": 1.12}, "bader_charge_e": -0.32, "bader_charges_e": {"C1": -0.4, "H2": 0.02, "H3": 0.03, "H4": 0.03}, "work_function_eV": {"the_layer_alone": 4.33, "with_it": 4.16}, "wavenumbers_cm-1": "216 227 365 396 454 470 1150 1279 1292 2706 2758 2769", "to_the_nearest_spectators_Å": ["H2–H(l) 2.46", "H4–H(l) 2.98"], "structure_Å": "C1 0.00 0.00 1.64; H2 -0.91 0.50 2.06; H3 0.89 0.54 2.06; H4 0.02 -1.02 2.09; Ru(s) 0.01 -1.51 -0.07; Ru(s) -1.35 0.77 -0.08; Ru(s) 1.34 0.80 -0.07; H(l) -2.16 2.56 2.56; H(l) -1.90 -3.25 2.54"}, "notes": ["Some of the clean face's values are from a cell of another width."], "run_times": ["a search for a fragment's layers with the learned potential PET-MAD (180 atoms): 3,117 s on 16 vCPUs (AMD EPYC).", "anneals by molecular dynamics, and relaxations with a learned potential, and not DFT (120 atoms): 111 s on one shared H100.", "relaxations with a learned potential, and not DFT, 2 runs (120 to 124 atoms): 1 to 2 s each on one shared H100.", "rev-vdW-DF2 relaxation of a slab in our DFT code, 8 runs (120 to 124 atoms): 376 to 1,506 s each on 16 vCPUs (AMD EPYC, Intel Xeon).", "rev-vdW-DF2 single point on a slab in our DFT code, with a search for lower electronic states, 4 runs (120 to 124 atoms): 217 to 1,528 s each on 16 vCPUs (AMD EPYC, Intel Xeon).", "a search for a fragment's poses with the learned potential PET-MAD (104 atoms): 128 s on 16 vCPUs (AMD EPYC).", "a search for a fragment's poses among spectators with the learned potential PET-MAD (124 atoms): 370 s on 16 vCPUs (AMD EPYC).", "r²SCAN+rVV10 single point on a slab in our DFT code, with a search for lower electronic states, 2 runs (120 to 124 atoms): 756 to 795 s each on 16 vCPUs (Intel Xeon).", "optB88-vdW single point on a slab in our DFT code, with a search for lower electronic states, 2 runs (120 to 124 atoms): 128 to 198 s each on 16 vCPUs (AMD EPYC, Intel Xeon).", "RPBE single point on a slab in our DFT code, with a search for lower electronic states, 2 runs (120 to 124 atoms): 87 to 174 s each on 16 vCPUs (AMD EPYC, Intel Xeon).", "rev-vdW-DF2 force constants of an adsorbate by finite differences in our DFT code (124 atoms): 911 s on 16 vCPUs (AMD EPYC)."]}